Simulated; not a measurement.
{"formula": "YVSe2S2", "space_group": "P-1", "property": "band gap", "method": {"name": "HSE06, without phonons or spin–orbit coupling, but for the values that name the coupling", "program": "dft", "known_error": "We have no test on such crystals, and in our tests on other compounds of early transition metals HSE06 was usually wider than the measured gap, mostly an edge of absorption, by 0.4 to 1.0 eV."}, "notes": ["HSE06's band edges were sought on its k-mesh, at points where the ground state's bands lie at or near their edges, and where its own levels pointed to a narrower gap. So a place that symmetry doesn't fix is usually taken from those bands, and is only rough.", "Coordinates of k are in the reciprocal axes of the conventional cell."], "values": {"band_gap_eV": 1.71, "gap_type": "indirect", "valence_top_at": "near k = (0.35, 0.05, 0.19)", "conduction_bottom_at": "zone-boundary point k = (0, 0, 0.5)", "least_direct_gap_eV": 1.84, "least_direct_gap_at": "Γ", "band_gap_with_spin_orbit_eV": 1.71}, "structure": {"cell": {"a": 6.579, "b": 6.71, "c": 7.03, "alpha": 87.09, "beta": 90.16, "gamma": 83.24}, "sites": [["Y", "2i", 0.1976, 0.21, 0.0574], ["V", "2i", 0.2922, 0.7566, 0.8043], ["Se", "2i", 0.3952, 0.773, 0.111], ["Se", "2i", 0.4383, 0.256, 0.3887], ["S", "2i", 0.0799, 0.0216, 0.742], ["S", "2i", 0.1003, 0.5186, 0.7749]], "relaxed_in": "r²SCAN+rVV10", "starting_structure": "a calculated one from the Open Quantum Materials Database"}, "ground_state": {"method": "r²SCAN+rVV10", "program": "dft", "energy_above_hull_meV_per_atom": 134, "band_gap_eV": 1.05, "magnetic_order": "none"}, "notes_on_the_results": {"notes": ["Spin–orbit coupling doesn't change the gap in r²SCAN on this structure, and so is taken not to change HSE06's."]}, "run_times": {"this_property": ["HSE06 single point with band energies (12 atoms, 48 k-points, bands at 5 k-points): 31 s on 16 vCPUs (AMD EPYC).", "r²SCAN single point (12 atoms, 36 k-points): 12 s on 4 vCPUs (AMD EPYC).", "r²SCAN single point (12 atoms, 144 k-points): 12 s on 16 vCPUs (AMD EPYC).", "r²SCAN single point with band energies, 2 runs (12 atoms, 36 k-points): 10 s (bands at 45 k-points) and 14 s (bands at 131 k-points) on 16 vCPUs (AMD EPYC).", "r²SCAN single point with band energies (12 atoms, 36 k-points, bands at 15 k-points): 13 s on 4 vCPUs (AMD EPYC).", "r²SCAN+SOC single point with band energies (12 atoms, 36 k-points, with a search for the band edges over many further k-points): 31 s on 16 vCPUs (AMD EPYC).", "Together these used 28 vCPU-minutes.", "Of these, the runs added for a study of the band edges with spin–orbit coupling (methods run: r²SCAN, r²SCAN+SOC) used 20 vCPU-minutes.", "A calculation may also rest on runs that weren't added for it."]}}